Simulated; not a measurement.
{"formula": "Zr6In2N", "space_group": "Fm-3m", "property": "magnetic ground state among collinear orders", "method": {"name": "r²SCAN", "program": "dft", "known_error": "On metals with no moment on V to Ni or in an f shell in our tests, it told rightly whether a magnet has a net moment or is an antiferromagnet in 4 of 7, gave moments to 7 of 18 that have no magnetic order, and made weak magnets' moments several times too large. Its competing phases and elements may have used one too. Put on one zero, their energies agreed within 0.13 meV per atom in nine of ten, but about one magnetic run in fifty ended in another state."}, "notes": ["The moments are spins alone, and a site's is that within a sphere whose radius is about 0.4 of its atom's shortest bond."], "caution": "Some of these results are doubtful; see the notes after them.", "structure": {"cell": {"a": 9.006}, "sites": [["Zr", "24e", 0.2526, 0, 0], ["In", "8c", 0.25, 0.25, 0.25], ["N", "4a", 0, 0, 0]], "relaxed_in": "r²SCAN", "starting_structure": "a calculated one from the Alexandria database"}, "values": {"magnetic_order": "ferromagnetic", "kind_of_order_is_decided_in_this_method": false, "net_moment_μB_per_formula_unit": 0.99, "magnetisation_T": 0.063, "site_moments_μB": {"Zr": 0.06}, "spin_polarisation_at_fermi_level_percent": -68, "list_of_orders": [{"order": "parallel spins", "energy_meV_per_magnetic_atom": 0}, {"order": "no moments", "energy_meV_per_magnetic_atom": 2.0}]}, "ground_state": {"method": "r²SCAN", "program": "dft", "energy_above_hull_meV_per_atom": 79}, "notes_on_the_results": {"notes": ["By their coarse meshes of k-points, the list's energies can be several meV off.", "The polarisation is averaged over about 0.1 eV, and is negative since it favours the minority spin.", "The magnetic order is undecided, since the lowest states are too close to rank with confidence. One of them has no moments, and the values are for another. The pairs that N bridges at over 140° are Zr–N–Zr at 4.55 Å (180°). DFT often gives a metal weak moments that the real one lacks, so this one's may not be real.", "This is the lowest state found from seven collinear starts. The list's distances and energies, per Zr, are from rougher runs with fewer k-points, on the structure relaxed from parallel spins. With the full k-points, and relaxed only where that promised a gain, the best other state lies 3.1 meV per Zr higher."]}}